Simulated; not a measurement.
{"formula": "CeErS3", "space_group": "P2_1/m", "property": "a calculation that gave no result", "of": {"calculation": "a calculation under pressure"}, "method": {"name": "a calculation under pressure, for the crystal as relaxed in r²SCAN", "program": "Our DFT code for the ground state"}, "notes": ["The remaining notes are on the crystal's structure and ground state.", "Er is calculated as trivalent, with its 4f electrons held in the core, so their moment and levels are left out. Its PAW file is pslibrary's, regenerated with an added f projector that was set by agreement with VASP.", "r²SCAN leaves the 4f electron of trivalent Ce at the Fermi level, which can make an insulator a metal. A partly filled 4f shell has several states in r²SCAN, and a calculation can end in one that is up to 0.1 eV per atom above the lowest.", "Beside the open 4f shell of trivalent Ce, Eu or Yb, the gap in r²SCAN usually opens at the 4f levels, and was 4 to 8 times too narrow in our tests on five oxides.", "r²SCAN can choose the wrong magnetic order, or give one to a crystal that really has none."], "caution": "The crystal's structure or ground state is in some doubt; see the notes after the results.", "structure": {"cell": {"a": 11.022, "b": 3.965, "c": 21.53, "beta": 101.28}, "sites": [["Ce", "2e", 0.0901, 0.25, 0.3636], ["Ce", "2e", 0.2001, 0.25, 0.0374], ["Ce", "2e", 0.3084, 0.25, 0.2334], ["Ce", "2e", 0.6972, 0.25, 0.2666], ["Er", "2e", 0.0303, 0.25, 0.8509], ["Er", "2e", 0.1798, 0.25, 0.546], ["Er", "2e", 0.4464, 0.25, 0.9167], ["Er", "2e", 0.5225, 0.25, 0.5875], ["S", "2e", 0.037, 0.25, 0.2295], ["S", "2e", 0.1253, 0.25, 0.6631], ["S", "2e", 0.2545, 0.25, 0.8237], ["S", "2e", 0.3641, 0.25, 0.4646], ["S", "2e", 0.4538, 0.25, 0.1346], ["S", "2e", 0.494, 0.25, 0.7201], ["S", "2e", 0.6436, 0.25, 0.0137], ["S", "2e", 0.6578, 0.25, 0.4016], ["S", "2e", 0.7482, 0.25, 0.6732], ["S", "2e", 0.795, 0.25, 0.8647], ["S", "2e", 0.9142, 0.25, 0.5367], ["S", "2e", 0.9421, 0.25, 0.0564]], "relaxed_in": "r²SCAN", "starting_structure": "a calculated one from the Materials Project"}, "ground_state": {"method": "r²SCAN", "program": "our DFT code", "energy_above_hull_meV_per_atom": 2, "magnetic_order_without_the_4f_moments_of_Er": "ferromagnetic", "kind_of_order_is_decided_in_this_method": false}, "notes_on_the_results": {"notes": ["A strained cell's calculation didn't finish.", "The remaining notes are on the crystal's structure and ground state.", "The magnetic order is undecided, since the lowest states are too close to rank with confidence.", "A distortion to a lower symmetry shifts atoms by up to 0.03 Å, which is averaged out in the structure that is given."]}, "run_times": {"this_calculation": ["Our DFT code, r²SCAN relaxation in a fixed cell, with its SCF unconverged, 7 runs (80 atoms, 60 k-points, spin-polarised): 45 to 78 min each on 32 vCPUs (AMD EPYC), summing to 6.2 h.", "Our DFT code, r²SCAN relaxation in a fixed cell, out of memory, 6 runs (80 atoms, 60 k-points, spin-polarised): 3 to 5 s each on 32 vCPUs, summing to 23 s.", "Together these used 199 vCPU-hours."]}}